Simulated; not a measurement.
{"fragment": "SiHCl3", "formula": "SiHCl3", "face": "δ-Ni₂Si(100)", "about": "Part of a network of reactions for the thermal atomic layer deposition of Ni2Si on itself. The slab was cut from the crystal at rev-vdW-DF2's lattice (a = 5.016, b = 3.715, c = 7.040 Å), and is 6.9 Å thick, with its lowest 44% of atoms held and Ni outermost. In rev-vdW-DF2 it had the lowest surface energy, by only 1 to 3%, of 57 endings of 9 low-index faces that aren't polar, each in its smallest cell, at chemical potentials midway between those of the film's equilibria with its two neighbouring solids. In rev-vdW-DF2's tests of this slab with Cl, CO and an adatom, a finer k-mesh than the energies' moved an energy of adsorption by up to 0.007 eV (0.5%), a wider cell (where the site was the same) by 0.009 eV (0.7%), and more held layers by 0.07 eV (5.0%), where the percentages are of those energies' mean size. The film is taken to be this form of the crystal, though it may grow in another, or be amorphous.", "method": "Plane-wave PAW DFT. rev-vdW-DF2 made the structures and vibrations, from starts that learned potentials proposed, and r²SCAN+rVV10, optB88-vdW and RPBE are single points on those structures. optB88-vdW is close kin to rev-vdW-DF2, so their agreement shows little, and RPBE has no dispersion, so it binds large fragments too weakly. A star marks what is adsorbed. Each fragment is alone in its cell on a clean face, where a film that grows is crowded and rough. Energies are electronic, with no zero-point energy unless they say so. The slab is Ni48Si24, with its lowest 32 atoms held, in a cell of 1.05 nm² by 25 Å, with a dipole correction. Its k-mesh is 2×2 shifted for structures and 3×3 for energies, which are extrapolated from a Gaussian smearing of 0.2 eV. Each energy had a search for lower electronic states. rev-vdW-DF2's also tested for a magnet, and the other methods have spin only where it found one. Free molecules and solids were relaxed in rev-vdW-DF2 too, in cells and meshes of their own, and each method has one cutoff for them and the slab. Atoms count as bonded within 1.22 times the sum of their covalent radii plus 0.1 Å, and hollows of different stacking aren't told apart. Wavenumbers are with the slab held still, so by the reduced mass the stretch of a bond to one of its atoms is too low, by up to about half where that atom is much the lighter.", "search": "The learned potential PET-MAD relaxed 112 starts, which were made by bringing the free molecule down onto the face, and as that could put its centre on the slab, 48 more that were docked. It then tried 64 changes to the lowest. Another learned potential relaxed 144 more starts. DFT relaxed 5 of the proposed structures.", "known_errors": ["Against 9 binding energies of H, O and small molecules on Ru, Rh and Ir, derived from measurements, the mean absolute error was 0.33 eV (29% of the mean size) in rev-vdW-DF2, 0.49 (43%) in r²SCAN+rVV10, 0.33 (29%) in optB88-vdW and 0.29 (25%) in RPBE. In rev-vdW-DF2, all of them were too strong. RPBE's error is mostly that of NH₃ and two alkanes, which it binds too weakly or not at all. In rev-vdW-DF2, 7 differences between them of over 0.2 eV (0.61 on average) were 25% off, and 100% had the right sign. So rev-vdW-DF2 missed our pass mark (0.2 eV and 25%, with differences under 50% off and 85% right in sign). Trends between faces are barely tested. No measured case had a halogen, a precursor or a large ligand, or was on Mo or a compound.", "A random 75 early fragments were searched again, about three times as hard and from another seed. In rev-vdW-DF2 that found a state over 0.1 eV lower (3% of a mean formation energy) in 6 of them, by at most 0.8 eV. The larger ones among them had had about 50 to 65 starts on PET-MAD, where later ones have 112."], "first_starts_that_became_something_else_on_PET-MAD": {"SiCl3* + H*": 28}, "adsorption_energy_eV": {"reaction": "SiHCl3(g) → SiHCl3*", "rev-vdW-DF2": -1.57, "r²SCAN+rVV10": -1.81, "optB88-vdW": -1.52, "RPBE": -0.62, "range": "1.19 eV, 86% of their mean size (0.29 eV without RPBE)", "signs": "agree"}, "formation_energy_eV": {"reaction": "3 HCl(g) + SiH4(g) → SiHCl3* + 3 H2(g)", "rev-vdW-DF2": -3.99, "r²SCAN+rVV10": -4.35, "optB88-vdW": -4.01, "RPBE": -2.76, "range": "1.59 eV, 42% of their mean size (0.36 eV without RPBE)", "signs": "agree"}, "desorption": {"about": "Whole, by detailed balance with an ideal gas, assuming that every collision sticks with no barrier, on 15 sites a nm². It may react sooner. The adsorbate's atoms vibrate harmonically on a rigid slab, with imaginary modes and those under 50 cm⁻¹ raised to that, which understates the entropy of what is loosely bound.", "°C": [200, 300, 400], "rev-vdW-DF2_zero_point_change_on_adsorbing_eV": -0.03, "free_energy_of_adsorption_at_10_Pa_eV": {"rev-vdW-DF2": [-0.33, -0.08, 0.17], "r²SCAN+rVV10": [-0.57, -0.32, -0.07], "optB88-vdW": [-0.28, -0.03, 0.22], "RPBE": [0.62, 0.87, 1.12]}, "log10_rate_constant_per_s": {"rev-vdW-DF2": [0.3, 3.1, 5.0], "r²SCAN+rVV10": [-2.3, 1.0, 3.2], "optB88-vdW": [0.9, 3.6, 5.4], "RPBE": [10.4, 11.4, 12.1], "range": [12.7, 10.4, 8.9], "range_without_RPBE": [3.2, 2.6, 2.2]}}, "in_rev-vdW-DF2": {"bonded": "Cl to 1 Ni; Si to 1 Ni; H to 1 Ni", "bonds_to_the_slab_Å": {"Cl1–Ni(s)": [2.27], "Si2–Ni(s)": [2.19], "H3–Ni(s)": [1.5]}, "own_bonds_Å": {"Cl1–Si2": 2.21, "Si2–H3": 1.9, "Si2–Cl4": 2.08, "Si2–Cl5": 2.07}, "bader_charge_e": -0.15, "bader_charges_e": {"Cl1": -0.64, "Si2": 2.13, "H3": -0.19, "Cl4": -0.73, "Cl5": -0.72}, "work_function_eV": {"clean": 4.95, "with_it": 5.41}, "d_band_centre_of_the_bonded_atoms_when_clean_eV": -1.33, "largest_move_of_a_slab_atom_Å": 0.14, "wavenumbers_cm-1": "13 37 62 105 112 166 174 208 267 365 393 489 529 608 1837", "structure_Å": "Cl1 0.00 0.00 2.24; Si2 1.50 -1.62 2.09; H3 2.78 -2.77 1.30; Cl4 0.43 -3.13 3.04; Cl5 2.88 -0.90 3.46; Ni(s) -0.43 0.44 0.06; Ni(s) 2.22 -2.11 0.08"}, "doubts": ["Some of these results are doubtful; see the notes after them."], "notes_on_the_results": {"doubts": ["In DFT 3 of its 5 starts didn't stay whole, and the lowest of those became SiCl3* + H*, so this minimum may be a high and short-lived one, whose energy is no guide to how strongly the face binds it."]}, "run_times": ["a search for a fragment's poses with the learned potential PET-MAD (77 atoms): 508 s on 16 vCPUs (AMD EPYC).", "relaxations with a learned potential, and not DFT (77 atoms): 20 s on one shared H100.", "rev-vdW-DF2 relaxation of a slab, 6 runs (72 to 77 atoms): 23 to 169 s each on 16 vCPUs (AMD EPYC).", "rev-vdW-DF2 single point on a slab, with a search for lower electronic states, 3 runs (72 to 77 atoms): 17 to 271 s each on 16 vCPUs (AMD EPYC).", "r²SCAN+rVV10 single point on a slab, with a search for lower electronic states, 2 runs (72 to 77 atoms): 100 to 135 s each on 16 vCPUs (AMD EPYC).", "optB88-vdW single point on a slab, with a search for lower electronic states, 2 runs (72 to 77 atoms): 37 to 51 s each on 16 vCPUs (AMD EPYC).", "RPBE single point on a slab, with a search for lower electronic states, 2 runs (72 to 77 atoms): 30 to 58 s each on 16 vCPUs (AMD EPYC).", "rev-vdW-DF2 force constants of an adsorbate by finite differences in the DFT code (77 atoms): 356 s on 16 vCPUs (AMD EPYC)."]}